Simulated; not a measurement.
{"material": "LaAl₀.₂₅In₀.₇₅O₃/AgTaO₃ on LaAl₀.₂₅In₀.₇₅O₃(001)", "family": "junctions of perovskite oxides", "design": {"substrate": "LaAl0.25In0.75O3", "face": "001", "first": "LaAl0.25In0.75O3", "second": "AgTaO3"}, "junction": "LaAl₀.₂₅In₀.₇₅O₃/AgTaO₃ on LaAl₀.₂₅In₀.₇₅O₃(001)", "structure": "perovskite", "substrate": "LaAl₀.₂₅In₀.₇₅O₃", "face": "(001)", "method": {"program": "dft", "version": "0.2.0 for most permittivities and relaxations of superlattices", "settings": "PAW at 520 eV. Each layer is relaxed in r²SCAN as a strained bulk crystal. Its band edges are those of a dielectric-dependent hybrid, which is PBE0 with its share of exact exchange set once to the inverse of the layer's electronic permittivity in r²SCAN. r²SCAN adds the shifts from a finer k-mesh and from spin–orbit coupling. The potentials at the atoms of an r²SCAN superlattice line up the two layers, whose middles are held while the interfaces relax, and the barriers are the mean of its two interfaces'."}, "check_against_measurements": {"summary": "The barrier for holes was compared with five measured junctions (Schafranek et al., 2011; Treske et al., 2015; Baniecki et al., 2017; Kim et al., 2019; Hoffmann et al., 2026), which are too few for a verdict. Two of the five are photoemission values that their authors think 0.3 and 0.4 eV too small, and two more junctions were left out since laboratories disagree. Its mean error was 0.58 eV in a value, more than the measured values' mean size of 0.34 eV, and 0.43 eV in a change between two junctions, which beats predicting no change (0.73 eV) only through one of the five. Two barriers calculated as 1.1 eV were measured as 0.16 and 0.30 eV, and one calculated as −0.54 eV as 0.15 eV. HSE06, which hadn't been chosen beforehand, did better on the same five, with 0.37 eV in a value and 0.16 eV in a change. The barrier for electrons did worse than predicting no change, with a mean error of 1.2 eV on six junctions, whose values were derived from valence offsets and gaps, or from tunnelling fits that their authors call underestimates (Kim et al., 2017 and 2019; Cho et al., 2021). Alloys and the gaps are unchecked.", "properties": {"barrier for holes": {"bar": "missed, with too few cases, an error in a change of 0.43 eV, against a bar of 0.35 and 0.73 for predicting no change, and an error in a value of 0.58 eV, against a bar of 0.17", "least_change_taken_as_resolved": "0.75 eV"}}, "failed": {"barrier for electrons": "an error in a change of 0.83 eV, against a bar of 0.13 and 0.27 for predicting no change"}}, "warnings": "An alloy is one small ordered cell, the interfaces are undoped, and the atoms don't vibrate. Whether a layer could be grown, or would relax its strain, separate or take another structure, is untested. Each bulk layer keeps a centre of inversion, so a ferroelectric is calculated unpolarised. The superlattice's free planes can polarise. In five junctions with a titanate, barring their moves in the plane changed the r²SCAN line-up by up to 0.05 eV. Relaxed in the DFT code's r²SCAN, eleven alloys' lattice constants lay from 0.1% below to 0.8% above the interpolated ones, so an alloy's strains can be out by that much. Two B cations in equal amounts are in rock-salt order, whose gap may be far from a random alloy's. The layers share an AO plane at one interface and a BO₂ plane at the other, and the barriers are the mean of the two. Those planes leave no charge even where the cations' valences differ, so any electron gas is left out.", "definitions": "The barrier for electrons is the second layer's conduction edge less the first's, and that for holes is the first's valence edge less the second's. Of the four methods, the last is the result, and the only one that the check against measurements speaks of. The substrate only sets the lattice in the plane. Strain is positive under tension, against a lattice that in an alloy is interpolated linearly between calculated ones.", "barriers_from_the_first_layer_into_the_second_eV": {"r²SCAN": {"electrons": -1.52, "holes": -0.198}, "HSE06": {"electrons": -1.402, "holes": -0.139}, "dielectric-dependent hybrid": {"electrons": -1.537, "holes": -0.482}, "that hybrid with spin–orbit coupling": {"electrons": -1.558, "holes": -0.562}}, "calculated_alignment": "straddling (type I)", "layers": [{"material": "LaAl₀.₂₅In₀.₇₅O₃", "is_an_ordered_model_of_an_alloy": true, "strains_along_the_cell_vectors_in_the_plane_percent": [0.0, 0.0], "principal_strains_in_the_plane_percent": [0.0, 0.0], "strain_along_the_growth_percent": 0.65, "mean_bonds_A": {"In–O": 2.155, "Al–O": 1.964}, "mean_B_O_B_angles_degrees": {"in the plane": 148.6, "across the plane": 147.7}, "electronic_permittivity_r2scan": 4.42, "share_of_exact_exchange": 0.226, "orbitals_of_the_edges_r2scan": {"valence": {"O 2p": 0.919, "In 4d": 0.062, "La 5d": 0.008, "La 4f": 0.008}, "conduction": {"O 2s": 0.253, "O 2p": 0.153, "In 5s": 0.317, "Al 3s": 0.026, "La 5s": 0.022, "La 6s": 0.205, "La 5d": 0.007, "La 4f": 0.016}}, "gap_eV": {"r²SCAN": 3.927, "HSE06": 4.775, "dielectric-dependent hybrid": 5.285, "that hybrid with spin–orbit coupling": 5.284}, "structure_before_relaxing_A": {"symbols": ["O", "O", "O", "O", "O", "O", "O", "O", "O", "O", "O", "O", "In", "In", "In", "Al", "La", "La", "La", "La"], "cell": [[5.72, 0.0, 0.0], [0.0, 5.72, 0.0], [0.0, 0.0, 8.089]], "positions": [[1.287, 1.573, -0.202233], [4.147, 1.287, 0.202233], [1.573, 4.433, -0.202233], [4.433, 4.147, 0.202233], [0.285989, 0.0, 2.02225], [2.574011, 2.86, 2.02225], [1.287, 1.573, 4.246733], [4.147, 1.287, 3.842267], [1.573, 4.433, 4.246733], [4.433, 4.147, 3.842267], [-0.285989, 0.0, 6.06675], [3.145989, 2.86, 6.06675], [0.0, 0.0, 0.0], [2.86, 2.86, 0.0], [0.0, 0.0, 4.0445], [2.86, 2.86, 4.0445], [2.86, 0.0, 2.02225], [0.0, 2.86, 2.02225], [2.86, 0.0, 6.06675], [0.0, 2.86, 6.06675]]}, "structure_after_relaxing_A": {"symbols": ["O", "O", "O", "O", "O", "O", "O", "O", "O", "O", "O", "O", "In", "In", "In", "Al", "La", "La", "La", "La"], "cell": [[5.72, 0.0, 0.0], [0.0, 5.72, 0.0], [0.030666, 0.016403, 8.141482]], "positions": [[1.149659, 1.761294, 7.660545], [3.969048, 1.118419, 0.443718], [1.781618, 4.617984, 7.697764], [4.601007, 3.975109, 0.480937], [0.579841, 0.19339, 2.054926], [2.321046, 3.031358, 2.189291], [1.333818, 1.729078, 4.46323], [4.00277, 1.306017, 3.6671], [1.747897, 4.430386, 4.474382], [4.416848, 4.007326, 3.678252], [5.170826, -0.176987, 6.086556], [3.42962, 2.705045, 5.95219], [0.0, -0.0, 0.0], [2.86, 2.86, 0.0], [0.015333, 0.008202, 4.070741], [2.875333, 2.868202, 4.070741], [2.930351, -0.251239, 2.104733], [-0.045152, 2.643764, 2.107269], [2.820316, 0.267643, 6.036749], [0.075819, 3.092639, 6.034213]]}}, {"material": "AgTaO₃", "is_an_ordered_model_of_an_alloy": false, "strains_along_the_cell_vectors_in_the_plane_percent": [2.99, 2.99], "principal_strains_in_the_plane_percent": [2.99, 2.99], "strain_along_the_growth_percent": -1.27, "mean_bonds_A": {"Ta–O": 2.012}, "mean_B_O_B_angles_degrees": {"in the plane": 167.5, "across the plane": 160.3}, "electronic_permittivity_r2scan": 5.95, "share_of_exact_exchange": 0.168, "orbitals_of_the_edges_r2scan": {"valence": {"O 2p": 0.637, "Ag 4d": 0.363}, "conduction": {"Ta 5d": 0.999}}, "gap_eV": {"r²SCAN": 2.209, "HSE06": 3.234, "dielectric-dependent hybrid": 3.267, "that hybrid with spin–orbit coupling": 3.164}, "structure_before_relaxing_A": {"symbols": ["O", "O", "O", "O", "O", "O", "O", "O", "O", "O", "O", "O", "Ta", "Ta", "Ta", "Ta", "Ag", "Ag", "Ag", "Ag"], "cell": [[5.72, 0.0, 0.0], [0.0, 5.72, 0.0], [0.0, 0.0, 7.716437]], "positions": [[1.287, 1.573, -0.192924], [4.147, 1.287, 0.192924], [1.573, 4.433, -0.192924], [4.433, 4.147, 0.192924], [0.28598, 0.0, 1.929109], [2.57402, 2.86, 1.929109], [1.287, 1.573, 4.051143], [4.147, 1.287, 3.665294], [1.573, 4.433, 4.051143], [4.433, 4.147, 3.665294], [-0.28598, 0.0, 5.787328], [3.14598, 2.86, 5.787328], [0.0, 0.0, 0.0], [2.86, 2.86, 0.0], [0.0, 0.0, 3.858218], [2.86, 2.86, 3.858218], [2.86, 0.0, 1.929109], [0.0, 2.86, 1.929109], [2.86, 0.0, 5.787328], [0.0, 2.86, 5.787328]]}, "structure_after_relaxing_A": {"symbols": ["O", "O", "O", "O", "O", "O", "O", "O", "O", "O", "O", "O", "Ta", "Ta", "Ta", "Ta", "Ag", "Ag", "Ag", "Ag"], "cell": [[5.72, 0.0, 0.0], [0.0, 5.72, 0.0], [0.0, 0.0, 7.753938]], "positions": [[1.429785, 1.4302, 7.531638], [4.289785, 1.4298, 0.2223], [1.430215, 4.2902, 7.531638], [4.290215, 4.2898, 0.2223], [0.336406, 7.7e-05, 1.938485], [2.523594, 2.860077, 1.938485], [1.429785, 1.4302, 4.099269], [4.289785, 1.4298, 3.654669], [1.430215, 4.2902, 4.099269], [4.290215, 4.2898, 3.654669], [5.383594, -7.7e-05, 5.815454], [3.196406, 2.859923, 5.815454], [0.0, -0.0, -0.0], [2.86, 2.86, -0.0], [0.0, -0.0, 3.876969], [2.86, 2.86, 3.876969], [2.886727, -3.4e-05, 1.938485], [-0.026727, 2.859966, 1.938485], [2.833273, 3.4e-05, 5.815454], [0.026727, 2.860034, 5.815454]]}}], "superlattice": {"thicknesses_A": {"AgTaO₃": 21.3, "LaAl₀.₂₅In₀.₇₅O₃": 26.5}, "atoms_held": [1, 3, 6, 8, 11, 14, 17, 20, 23, 26, 29, 31, 34, 36, 39, 42, 45, 48, 51, 53, 56, 59, 63, 66, 70, 73, 76, 79, 82, 85, 89, 92, 95, 98, 102, 105, 108, 111, 115, 118], "structure_before_relaxing_A": {"symbols": ["O", "O", "O", "O", "O", "O", "O", "O", "O", "O", "O", "O", "O", "O", "O", "O", "O", "O", "O", "O", "O", "O", "O", "O", "O", "O", "O", "O", "O", "O", "O", "O", "O", "Ta", "Ta", "Ta", "Ta", "Ta", "Ta", "Ta", "Ta", "Ta", "Ta", "Ta", "Ag", "Ag", "Ag", "Ag", "Ag", "Ag", "Ag", "Ag", "Ag", "Ag", "Ag", "O", "O", "O", "O", "O", "O", "O", "O", "O", "O", "O", "O", "O", "O", "O", "O", "O", "O", "O", "O", "O", "O", "O", "O", "O", "O", "O", "O", "O", "O", "O", "O", "O", "O", "O", "O", "O", "O", "O", "In", "In", "In", "In", "In", "In", "In", "In", "In", "In", "Al", "Al", "Al", "La", "La", "La", "La", "La", "La", "La", "La", "La", "La", "La", "La", "La"], "cell": [[5.72, 0.0, 0.0], [0.0, 5.72, 0.0], [0.099664, 0.05331, 47.783146]], "positions": [[1.52945, 1.48351, 47.560846], [1.429785, 1.4302, 7.531638], [1.429785, 1.4302, 15.285576], [4.289785, 1.4298, 7.976238], [4.289785, 1.4298, 15.730176], [1.52988, 4.34351, 47.560846], [1.430215, 4.2902, 7.531638], [1.430215, 4.2902, 15.285576], [4.290215, 4.2898, 7.976238], [4.290215, 4.2898, 15.730176], [0.336406, 5.720077, 1.938485], [0.336406, 5.720077, 9.692423], [0.336406, 5.720077, 17.446361], [2.523594, 2.860077, 1.938485], [2.523594, 2.860077, 9.692423], [2.523594, 2.860077, 17.446361], [1.429785, 1.4302, 4.099269], [1.429785, 1.4302, 11.853207], [1.429785, 1.4302, 19.607145], [4.289785, 1.4298, 3.654669], [4.289785, 1.4298, 11.408607], [4.289785, 1.4298, 19.162545], [1.430215, 4.2902, 4.099269], [1.430215, 4.2902, 11.853207], [1.430215, 4.2902, 19.607145], [4.290215, 4.2898, 3.654669], [4.290215, 4.2898, 11.408607], [4.290215, 4.2898, 19.162545], [5.383594, 5.719923, 5.815454], [5.383594, 5.719923, 13.569392], [3.196406, 2.859923, 5.815454], [3.196406, 2.859923, 13.569392], [3.196406, 2.859923, 21.32333], [-0.0, -0.0, -0.0], [5.72, 5.72, 7.753938], [5.72, 5.72, 15.507876], [2.86, 2.86, 7.753938], [2.86, 2.86, 15.507876], [5.72, 5.72, 3.876969], [5.72, 5.72, 11.630907], [5.72, 5.72, 19.384845], [2.86, 2.86, 3.876969], [2.86, 2.86, 11.630907], [2.86, 2.86, 19.384845], [2.886727, 5.719966, 1.938485], [2.886727, 5.719966, 9.692423], [2.886727, 5.719966, 17.446361], [5.693273, 2.859966, 1.938485], [5.693273, 2.859966, 9.692423], [5.693273, 2.859966, 17.446361], [2.833273, 5.720034, 5.815454], [2.833273, 5.720034, 13.569392], [0.026727, 2.860034, 5.815454], [5.746727, 2.860034, 13.569392], [5.746727, 2.860034, 21.32333], [1.126659, 1.748992, 22.877763], [1.157325, 1.765395, 31.019245], [1.187991, 1.781798, 39.160727], [3.976714, 1.12252, 23.802418], [4.00738, 1.138923, 31.9439], [4.038046, 1.155326, 40.085382], [3.969048, 1.118419, 0.443718], [1.758618, 4.605682, 22.914982], [1.789284, 4.622085, 31.056464], [1.81995, 4.638488, 39.197946], [4.608673, 3.97921, 23.839637], [4.639339, 3.995613, 31.981119], [4.670005, 4.012016, 40.122601], [4.601007, 3.975109, 0.480937], [0.587507, 0.197491, 25.413626], [0.618173, 0.213894, 33.555108], [0.648839, 0.230297, 41.69659], [2.328712, 3.035459, 25.547991], [2.359378, 3.051862, 33.689473], [2.390044, 3.068265, 41.830955], [1.341484, 1.733179, 27.82193], [1.37215, 1.749582, 35.963412], [1.402816, 1.765985, 44.104894], [4.010436, 1.310118, 27.0258], [4.041102, 1.326521, 35.167282], [4.071768, 1.342924, 43.308764], [1.755563, 4.434487, 27.833082], [1.786229, 4.45089, 35.974564], [1.816895, 4.467293, 44.116046], [4.424514, 4.011427, 27.036952], [4.45518, 4.02783, 35.178434], [4.485846, 4.044233, 43.319916], [5.147826, 5.530711, 21.303774], [5.178492, 5.547114, 29.445256], [5.209158, 5.563517, 37.586738], [5.239824, 5.57992, 45.72822], [3.437286, 2.709146, 29.31089], [3.467952, 2.725549, 37.452372], [3.498618, 2.741952, 45.593854], [5.727666, 5.724101, 23.3587], [5.758332, 5.740504, 31.500182], [5.788998, 5.756907, 39.641664], [2.867666, 2.864101, 23.3587], [2.898332, 2.880504, 31.500182], [2.928998, 2.896907, 39.641664], [2.86, 2.86, 0.0], [5.742999, 5.732303, 27.429441], [5.773665, 5.748706, 35.570923], [5.804331, 5.765109, 43.712405], [2.882999, 2.872303, 27.429441], [2.913665, 2.888706, 35.570923], [2.944331, 2.905109, 43.712405], [2.938017, 5.472862, 25.463433], [2.968683, 5.489265, 33.604915], [2.999349, 5.505668, 41.746397], [5.682514, 2.647865, 25.465969], [5.71318, 2.664268, 33.607451], [5.743846, 2.680671, 41.748933], [2.797316, 0.255341, 21.253967], [2.827982, 0.271744, 29.395449], [2.858648, 0.288147, 37.536931], [2.889314, 0.30455, 45.678413], [0.083485, 3.09674, 29.392913], [0.114151, 3.113143, 37.534395], [0.144817, 3.129546, 45.675877]]}, "structure_after_relaxing_A": {"symbols": ["O", "O", "O", "O", "O", "O", "O", "O", "O", "O", "O", "O", "O", "O", "O", "O", "O", "O", "O", "O", "O", "O", "O", "O", "O", "O", "O", "O", "O", "O", "O", "O", "O", "Ta", "Ta", "Ta", "Ta", "Ta", "Ta", "Ta", "Ta", "Ta", "Ta", "Ta", "Ag", "Ag", "Ag", "Ag", "Ag", "Ag", "Ag", "Ag", "Ag", "Ag", "Ag", "O", "O", "O", "O", "O", "O", "O", "O", "O", "O", "O", "O", "O", "O", "O", "O", "O", "O", "O", "O", "O", "O", "O", "O", "O", "O", "O", "O", "O", "O", "O", "O", "O", "O", "O", "O", "O", "O", "O", "In", "In", "In", "In", "In", "In", "In", "In", "In", "In", "Al", "Al", "Al", "La", "La", "La", "La", "La", "La", "La", "La", "La", "La", "La", "La", "La"], "cell": [[5.72, 0.0, 0.0], [0.0, 5.72, 0.0], [0.099664, 0.05331, 47.783146]], "positions": [[1.272902, 1.501611, 47.243452], [1.429785, 1.4302, 7.531638], [1.50086, 1.362709, 15.239369], [4.289785, 1.4298, 7.976238], [4.40832, 1.546999, 15.735147], [1.623351, 4.52096, 47.221128], [1.430215, 4.2902, 7.531638], [1.356712, 4.223013, 15.259269], [4.290215, 4.2898, 7.976238], [4.173221, 4.401799, 15.733815], [0.41355, 5.759943, 1.924638], [0.336406, 5.720077, 9.692423], [0.371028, 5.666119, 17.415817], [2.42791, 2.883916, 1.998851], [2.523594, 2.860077, 9.692423], [2.478205, 2.760971, 17.416174], [1.441759, 1.414717, 4.160824], [1.429785, 1.4302, 11.853207], [1.358205, 1.460948, 19.656749], [4.327803, 1.489469, 3.635057], [4.289785, 1.4298, 11.408607], [4.19167, 1.284973, 19.140238], [1.370272, 4.291496, 4.155766], [1.430215, 4.2902, 11.853207], [1.619691, 4.435853, 19.639521], [4.244971, 4.372269, 3.626973], [4.290215, 4.2898, 11.408607], [4.367972, 4.196655, 19.006603], [5.360515, 5.737379, 5.817823], [5.383594, 5.719923, 13.569392], [3.212777, 2.882314, 5.82302], [3.196406, 2.859923, 13.569392], [3.30249, 2.786237, 21.201877], [-0.029724, -0.050291, 0.046873], [5.72, 5.72, 7.753938], [5.733077, 5.913502, 15.489879], [2.86, 2.86, 7.753938], [2.846262, 3.051624, 15.492896], [5.546697, 5.749853, 3.877354], [5.72, 5.72, 11.630907], [5.705624, 5.865123, 19.344012], [2.651202, 2.882309, 3.886954], [2.86, 2.86, 11.630907], [2.898433, 3.047321, 19.338159], [2.830699, 5.719685, 1.965946], [2.886727, 5.719966, 9.692423], [2.8593, 5.837736, 17.352885], [5.652578, 2.826932, 1.986878], [5.693273, 2.859966, 9.692423], [5.732317, 2.960954, 17.390709], [2.786001, 5.725534, 5.827201], [2.833273, 5.720034, 13.569392], [-0.050803, 2.87614, 5.8551], [5.746727, 2.860034, 13.569392], [5.694145, 3.000304, 21.524309], [1.213204, 1.693872, 22.876784], [1.157325, 1.765395, 31.019245], [1.183708, 1.779782, 39.171085], [3.992737, 1.112526, 23.679913], [4.00738, 1.138923, 31.9439], [4.041593, 1.150226, 40.10796], [4.068941, 1.000461, 0.118981], [1.902996, 4.717323, 23.124009], [1.789284, 4.622085, 31.056464], [1.826388, 4.637513, 39.211435], [4.563401, 4.055655, 23.976804], [4.639339, 3.995613, 31.981119], [4.666518, 4.00658, 40.149254], [4.694929, 3.968682, 0.130935], [0.577854, 0.227526, 25.42018], [0.618173, 0.213894, 33.555108], [0.644264, 0.211549, 41.704647], [2.340226, 3.011758, 25.580406], [2.359378, 3.051862, 33.689473], [2.396102, 3.041039, 41.842382], [1.355839, 1.730709, 27.840827], [1.37215, 1.749582, 35.963412], [1.404997, 1.716798, 44.103088], [4.029163, 1.323582, 27.034954], [4.041102, 1.326521, 35.167282], [4.072157, 1.309404, 43.352045], [1.762754, 4.435348, 27.833304], [1.786229, 4.45089, 35.974564], [1.792297, 4.422637, 44.108351], [4.437299, 4.011009, 27.064836], [4.45518, 4.02783, 35.178434], [4.480094, 4.019294, 43.37248], [5.276053, 5.501695, 21.197773], [5.182535, 5.55088, 29.44977], [5.209158, 5.563517, 37.586738], [5.305207, 5.600656, 45.782172], [3.441802, 2.710397, 29.32328], [3.467952, 2.725549, 37.452372], [3.43743, 2.736959, 45.607457], [5.759024, 5.685641, 23.340846], [5.758332, 5.740504, 31.500182], [5.787605, 5.748483, 39.64572], [2.866661, 2.886746, 23.42733], [2.898332, 2.880504, 31.500182], [2.93035, 2.888401, 39.64543], [2.860458, 2.847538, -0.025928], [5.751478, 5.735944, 27.432774], [5.773665, 5.748706, 35.570923], [5.809049, 5.729024, 43.726735], [2.897674, 2.874586, 27.445935], [2.913665, 2.888706, 35.570923], [2.920434, 2.874017, 43.725606], [2.951067, 5.485951, 25.465525], [2.968683, 5.489265, 33.604915], [2.995334, 5.488758, 41.756217], [5.701739, 2.654407, 25.483147], [5.71318, 2.664268, 33.607451], [5.742466, 2.660144, 41.767754], [2.828529, 0.292378, 21.460212], [2.832562, 0.27121, 29.394762], [2.858648, 0.288147, 37.536931], [2.898394, 0.238146, 45.674942], [0.085714, 3.098424, 29.388669], [0.114151, 3.113143, 37.534395], [0.1185, 3.058985, 45.696849]]}}, "run_times": ["r²SCAN relaxation of a strained layer in the DFT code, 4 runs (20 atoms): 38 to 69 s each on 16 vCPUs (AMD EPYC, Intel Xeon).", "r²SCAN bands and permittivity of a strained layer in the DFT code, 2 runs (20 atoms): 115 to 143 s each on 16 vCPUs (Intel Xeon).", "r²SCAN, HSE06, dielectric-dependent hybrid and spin–orbit levels of a strained layer in the DFT code, 2 runs (20 atoms): 170 to 192 s each on 16 vCPUs (AMD EPYC, Intel Xeon).", "r²SCAN relaxation of the superlattice (120 atoms): 320 s on 16 vCPUs (Intel Xeon)."]}